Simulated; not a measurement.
{"formula": "PtSi", "space_group": "Pnma", "property": "Seebeck coefficient against doping and temperature", "of": {"carriers": "electrons"}, "method": {"name": "Boltzmann equation at a constant relaxation time, on r²SCAN's bands with spin–orbit coupling", "program": "The DFT code and BoltzTraP2 26.3.1", "known_error": "In our tests on six undoped semimetals at 300 K, it had the wrong sign in four, and missed the measured coefficients by 9 to 177 μV/K. In later tests with the DFT code on ScAs and WSi₂, whose bands overlap by over 1 eV, it had the right signs, and missed their small coefficients by up to 7 μV/K. Our only test on a doped crystal whose bands overlap by over 0.1 eV in r²SCAN was Cu₃SbSe₄, which is really a semiconductor, and there it missed measured coefficients by up to 340 μV/K."}, "notes": ["Each mass is that of one parabolic band with as many electrons and the same conductivity or Seebeck coefficient. Those are of the electrons alone, and count the undoped crystal's own among them.", "The values without an axis are for grains of all orientations side by side.", "While one sign of carrier conducts, the coefficient depends on how the relaxation time changes with energy, and not on its length. The second set of values has scattering in proportion to the density of states, which in doped crystals missed measurements by more, nearly always falling short, and sometimes had the wrong sign. Among undoped semimetals it had the measured sign in CoSi, NbP, NbAs, TaAs and ScAs, but on r²SCAN's bands not in Fe₂VAl.", "Doping only moves the Fermi level in the static crystal's bands, which is crude at 10²¹ per cm³. Phonon drag and polarons are left out, and whether the crystal can be so doped or so heated isn't calculated."], "caution": "Some of these results are doubtful; see the notes after them.", "structure": {"cell": {"a": 5.616, "b": 3.61, "c": 5.95}, "sites": [["Pt", "4c", 0.0069, 0.25, 0.1938], ["Si", "4c", 0.3223, 0.25, 0.9176]], "relaxed_in": "r²SCAN", "starting_structure": "a measured one from the Crystallography Open Database"}, "values": {"seebeck_coefficient_microvolt_per_K": null}, "ground_state": {"method": "r²SCAN", "program": "dft", "energy_above_hull_meV_per_atom": 0, "magnetic_order": "none"}, "notes_on_the_results": {"notes": ["The interpolation misses further points by about 15 meV and puts a band edge 46 meV beyond every calculated level, which is more than our check allows. So the figures are only a guide, and aren't counted as this crystal's values.", "The undoped crystal's own electrons and holes change the coefficient by 10 μV/K or more up to 10²¹ per cm³ at 300 K, up to 10²¹ at 600 K and up to 10²¹ at 900 K, and the second set's often at heavier doping and lower temperature too. Those values hang on the overlap, and on giving electrons and holes the same relaxation time.", "The bands have an overlap of 1.70 eV, against an overlap of 1.68 eV without spin–orbit coupling. A narrow gap or an overlap can change much with the method, and these results with it.", "Within 0.3 eV of their bottom, the conduction bands have minima at a point near k = (0, 0.38, 0) (2 valleys). Here k is in the reciprocal axes of the conventional cell. Valleys with a barrier of under 15 meV between them count as one.", "BoltzTraP2 interpolated the bands from 832 k-points that symmetry leaves distinct, and misses further points in and around the overlap by about 15 meV.", "If the real crystal has a gap, even HSE06 may leave it too narrow or closed, since the structure was relaxed without one, which can move the bonds that set it.", "The undoped values hang on the overlap, and the coefficient above all on the assumption that electrons and holes have the same relaxation time. At 300 K the two sets disagree even in its sign, so the bands alone don't settle it.", "The highest power factor is sought among the dopings of 10¹⁷ to 10²¹ per cm³ that give the coefficient the carriers' own sign, and leave the Fermi level within 0.5 eV of the overlap. At 300, 600 and 900 K it is still rising at one of those limits. At 300, 600 and 900 K its coefficient is under 100 μV/K in size, so the carriers' own conduction of heat would leave a poor thermoelectric."]}, "run_times": {"this_property": ["r²SCAN+SOC single point with band energies, 4 runs (8 atoms, 400 k-points): from 14 s (bands at 69 k-points) to 35 s (bands at 293 k-points) on 16 vCPUs (AMD EPYC), summing to 1.7 min.", "BoltzTraP2, band interpolation and Boltzmann transport (8 atoms, 10 bands, 832 irreducible k-points): 35 s on 4 vCPUs (Intel Xeon).", "BoltzTraP2, band interpolation and search for valleys (8 atoms, 10 bands, 832 irreducible k-points): 30 s on 4 vCPUs (Intel Xeon).", "Together these used 32 vCPU-minutes."]}}